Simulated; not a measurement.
{"formula": "Ta2O5", "space_group": "C2/c", "property": "point defect", "of": {"defect": "Zr on Ta's site"}, "method": {"name": "r²SCAN supercell at one k-point, searched from several starting structures in PBEsol, corrected for its size, and set against HSE06's band edges, with the energies of the states that are stable or nearly so from a larger supercell of 168 atoms", "program": "VASP 6.6.1, with our DFT code for the band edges and the permittivity, and pydefect 0.10.1 for the correction", "known_error": "Twenty-four acceptors' levels were 0.26 eV from measured ones on average, and mostly too deep, and localised holes were up to 0.8 eV too deep; formation energies were 0.5 eV off for Schottky and Frenkel pairs, nearly all in halides, and a like calculation of neutral oxygen vacancies was 0.8 eV off; those tests had no larger supercell, with which 21 acceptors' error fell from 0.22 to 0.16 eV."}, "notes": ["Charges from +1 to −1 were calculated, in a supercell of 70 atoms whose images lie 9.7 Å apart. There, at one mean-value k-point, away from Γ, VASP relaxed 28 defect structures with PBEsol, and then, with r²SCAN, the best at each charge that the defect held. A relaxation stops, often at its first step in the second functional, once it is predicted to gain under 4 meV more in the first or 8 meV in the second, and that gain is counted. One that runs out of steps may have up to 50 meV left. The size correction (after Kumagai and Oba) uses a static permittivity of 20 to 47 by axis.", "Where Zr has a partly filled d or f shell, its levels are less sure, since r²SCAN misplaces such a shell.", "The remaining notes are on the crystal's structure and ground state.", "In a wide-gap oxide of Ti, V, Nb, Ta, Mo or W, the gap in r²SCAN is typically 0 to 15% below the measured edge of absorption, by our tests."], "caution": "Some of these results are doubtful; see the notes after them.", "structure": {"cell": {"a": 12.82, "b": 4.867, "c": 5.534, "beta": 103.83}, "sites": [["Ta", "8f", 0.1403, 0.2463, 0.2653], ["O", "4e", 0, 0.1032, 0.25], ["O", "8f", 0.1103, 0.4452, 0.975], ["O", "8f", 0.2049, 0.0707, 0.6276]], "relaxed_in": "r²SCAN", "starting_structure": "a calculated one from the Open Quantum Materials Database"}, "values": {"host_band_gap_eV": 4.69, "stable_charges": [1, 0, -1], "transition_levels": [{"charges": "+1/0", "above_valence_band_eV": 0.79, "below_conduction_band_eV": 3.9}, {"charges": "0/-1", "above_valence_band_eV": 0.83, "below_conduction_band_eV": 3.86, "kind": "hole localised at the defect"}], "formation_energy_with_fermi_level_at_valence_band_top_eV": {"+1": 1.34, "0": 2.13, "-1": 2.96}, "formation_energy_with_fermi_level_in_mid_gap_eV": 0.62, "growth_for_these_energies": {"favours_the_defect": "most", "chemical_potentials_from_elements_at_0_K_eV": {"Zr": -9.03, "Ta": -8.07}, "in_equilibrium_with": ["O₂ gas at 1000 K and 1 bar", "solid ZrO₂ from the Materials Project"]}, "unpaired_electrons": {"+1": 0, "0": 1, "-1": 0}, "capture_of_a_carrier": {"charge_before": 0, "captures": "electron", "zero_phonon_line_eV": 3.86, "relaxation_energy_eV": 1.2, "mean_phonon_energy_meV": 54, "huang_rhys_factor": 22.1, "classical_barrier_to_nonradiative_capture_eV": 1.48, "emission_peak_if_radiative_eV": 2.66, "emission_width_at_300_K_eV": 0.68}}, "ground_state": {"method": "r²SCAN", "program": "our DFT code", "energy_above_hull_meV_per_atom": 0, "magnetic_order": "none"}, "notes_on_the_results": {"notes": ["Aligned by the mean electrostatic potential, HSE06's valence-band top lies 0.72 eV below r²SCAN's, and its conduction-band bottom 0.33 eV above r²SCAN's, whose gap is 3.64 eV with the supercell's settings. These values leave out spin–orbit coupling, which narrows the ground state's gap by 0.04 eV. Unless it is said below, a deep level stays put while those edges move, so its depth changes by that edge's shift.", "With r²SCAN, VASP also relaxed the states that are stable or nearly so in a larger supercell, of 168 atoms whose images lie 12.8 Å apart, and corrected them likewise. That changed their energies by +0.07 eV at +1, −0.02 eV at 0 with the hole trapped and +0.01 eV at −1. The results include those changes, while the structures, the relaxation that follows a capture and any other state's energy are the first cell's. Counting from the valence-band top, the first cell alone gave (+1/−1) at 0.84 eV.", "At the level (0/−1) the hole is localised on a single O (one with 1 Ta and 1 Zr neighbours). Its energy is taken from the orbital that it empties, in the distorted cell with that orbital filled, since r²SCAN would spread it out, and moves with the valence-band top from r²SCAN to HSE06.", "At a charge of −1, it has 6 O at 1.95 to 2.23 Å, where Ta had 6 O at 1.84 to 2.15 Å. At a charge of +1, it has 6 O at 1.95 to 2.28 Å, where Ta had 6 O at 1.84 to 2.15 Å, and lies 0.3 Å off the site, and one O atom has moved 0.7 Å off its site, and two O have formed a bond of 1.50 Å. At a charge of 0 the defect has the localised hole. 64% of its orbital is on one O, with 16% on another O nearby. The first O's bond to Ta, of 1.90 Å, lengthens by 0.12 Å, and its bond to Zr, of 1.95 Å, lengthens by 0.13 Å.", "At a charge of 0 the defect can capture an electron from the conduction-band bottom, which frees 3.86 eV. The atoms then move, by 2.9 amu^½ Å in mass-weighted distance, and give 1.20 eV to phonons, so the emission peaks at 2.66 eV. Of that relaxation, 0.32 eV is the correction for the cell's size, mostly for the ions' polarisation beyond it. The motion and its forces are only those within the cell. By the forces that set off that motion, the phonons' mean energy is 54 meV, and so the Huang–Rhys factor is 22. That makes the band 0.60 eV wide at half its height in the cold, and 0.68 eV at 300 K. The two states' parabolas cross 1.5 eV up, which is the classical barrier to capture without light. Any error in HSE06's gap passes into these energies. Stiff modes rule the phonons' mean energy, so the Huang–Rhys factor is a lower bound. This isn't the light of a transition within Zr's own d or f shells, which wasn't calculated. In our tests in GaN, this method's emission peaks were 0.15 to 0.9 eV too low.", "By this method a hole also traps itself in the perfect crystal, by 0.51 eV, so no more than the rest of its depth binds it to the defect.", "O₂ is taken as no richer than at 1000 K and 1 bar, and all else is at 0 K. With the Fermi level less than 1.73 eV below the conduction-band bottom its energy is below zero, so it would form until it had pushed the Fermi level back.", "The charge 0 is stable by only 0.02 eV, which is within this method's error, so it may not be stable at all. This Zr has no valence electron left to give once the defect's charge is −1, so at +1 the further holes are on the host's atoms. Only the nearest neighbours are listed, so longer bonds may be left out. In such a compound of Ta, HSE06's gap may be too wide as well as too narrow, and the levels' depths err with it. The edges' error also passes into the formation energies of charged states, and of those with a shallow or localised carrier.", "The functionals r²SCAN and HSE06 agree that this defect can turn positive (a donor level) or negative (an acceptor level), but not on its charges: in r²SCAN it is stable at a charge of +1, 0 and −1; in HSE06 at +1 and −1. A level counts here however deep it is, and needn't dope the crystal. No level has a value in two of them. These results aren't independent: the hybrid starts from r²SCAN's structures and spins and tries no other charge, and r²SCAN takes HSE06's band edges. The defect wasn't calculated in DD-RSH-CAM.", "Across a series of dopants on Ta's site in this crystal, r²SCAN, HSE06 and DD-RSH-CAM mostly agree on the trend of the levels that all three give as values. Among 12 dopants, 37 pairs of those levels have the same charges and lie at least 5% of the gap apart in some functional, and all three put 31 of these pairs in the same order. That leaves out any level that one of them doesn't settle, on which they may agree less. On whether a dopant can turn positive, negative, both or neither anywhere in the gap, they agree for 11 of the 12 whose stable charges all three give."]}, "run_times": {"this_property": ["Our DFT code, r²SCAN single point (14 atoms, 60 k-points): 4 s on 4 vCPUs (AMD EPYC).", "Our DFT code, HSE06 single point with band energies (14 atoms, 36 k-points, bands at 7 k-points): 61 s on 16 vCPUs (AMD EPYC).", "Our DFT code, r²SCAN single point with band energies (14 atoms, 120 k-points, bands at 4 k-points): 8 s on 4 vCPUs (AMD EPYC).", "Our DFT code, r²SCAN DFPT Γ-point phonons, permittivity and Born charges with their ground state (14 atoms, 60 k-points, further k-points of its own for the field's response): 23 s on 16 vCPUs (AMD EPYC).", "pydefect, finite-size charge corrections, 38 runs: 1 to 4 s each on 4 vCPUs, summing to 92 s.", "Its runs, timed or not, include those on the perfect crystal, and any on an element, but not those behind its hull of competing phases."]}}